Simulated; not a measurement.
{"formula": "ZrCo8Zn3", "space_group": "P3m1", "property": "relaxed structure and formation energy", "method": {"name": "r²SCAN", "program": "dft", "known_error": "On magnetic metals in our tests, it missed measured formation enthalpies by 0.08 eV per atom and volumes by 2% on average. Its competing phases and elements may have used any of our builds. Put on one zero, their energies agreed within 0.13 meV per atom in nine of ten, but about one magnetic run in fifty ended in another state."}, "notes": ["A learned potential took the relaxation's first steps, and DFT finished it. No distortion of lower symmetry was looked for, except any that an order of spins or orbitals brings, so the crystal may be unstable against one.", "The hull is built from a list of measured and predicted phases of these elements, in the same method. Most of those were relaxed by a learned potential and then loosely by DFT, which in a few left the potential's cell as it was.", "In our tests the cohesive energies of 22 transition metals missed by 0.4 eV per atom on average, and a compound carries its elements' errors in proportion.", "The states at the Fermi level are averaged over about 0.1 eV.", "A label such as Co1 counts that element's sites, in the structure's order.", "The formation energy is relative to ω-Zr (lower in r²SCAN than its usual form), ferromagnetic fcc Co (lower in r²SCAN than its usual form) and hcp Zn.", "Our list of phases has no other structure of this formula, so none was compared.", "r²SCAN puts the magnetic metals Cr, Fe and Co too low in energy beside many of their compounds, so one that has been made can seem unstable, most of all where that element is among its competing phases. In our tests, the formation energies of CoSb, Co₂P, Zr₂Co, HfCo₂, FeGe, FeSi and Cr₃Si lay about 0.1 to 0.2 eV per atom above measured ones, but those of Pt's alloys with Cr or Fe (CrPt₃, FePt, FePt₃ and Fe₃Pt) lay about as far below.", "r²SCAN can give a metal moments that are too large, or that the real one lacks, and can choose the wrong order."], "values": {"formation_energy_eV_per_atom": -0.026, "energy_above_hull_meV_per_atom": 87, "cohesive_energy_eV_per_atom": 4.02, "band_gap_eV": 0.0, "states_at_fermi_level_per_eV_per_atom": 0.83, "unenhanced_sommerfeld_coefficient_mJ_per_K2_per_mol_of_atoms": 1.95, "density_g_per_cm3": 8.35, "volume_Å3_per_atom": 12.58, "magnetic_order": "ferromagnetic", "kind_of_order_is_decided_in_this_method": true, "net_moment_μB_per_formula_unit": 12.49, "dimensions_of_bonding": 3, "is_polar": true, "nearest_neighbours_Å": {"Co–Co": 2.31, "Co–Zn": 2.68, "Zr–Co": 2.79}, "neighbours": {"Zr": "12 Co (9 at 2.79 and 3 at 2.82 Å) and 4 Zn at 2.95 Å", "Co1": "6 Co (3 at 2.41 and 3 at 2.43 Å), 3 Zr at 2.79 Å and 3 Zn at 2.80 Å [icosahedron]", "Co2": "6 Co (3 at 2.33 and 3 at 2.38 Å) and 6 Zn (3 at 2.77 and 3 at 2.79 Å) [icosahedron]", "Co3": "6 Co (2 at 2.34, 1 at 2.38 and 3 at 2.41 Å), 5 Zn (1 at 2.68, 2 at 2.74 and 2 at 2.78 Å) and 1 Zr at 2.82 Å [icosahedron]", "Co4": "6 Co at 2.31 to 2.44 Å, 4 Zn (1 at 2.71, 2 at 2.80 and 1 at 2.89 Å) and 2 Zr at 2.79 Å [icosahedron]", "Zn1": "12 Co (3 at 2.68, 3 at 2.77 and 6 at 2.80 Å), 3 Zn at 2.88 Å and 1 Zr at 2.95 Å", "Zn2": "12 Co (6 at 2.74, 3 at 2.80 and 3 at 2.89 Å), 1 Zn at 2.82 Å and 3 Zr at 2.95 Å", "Zn3": "12 Co (3 at 2.71, 6 at 2.78 and 3 at 2.79 Å) and 4 Zn (1 at 2.82 and 3 at 2.88 Å)"}, "lowest_mixture_of_other_formulas": [{"formula": "Co", "share_of_atoms": 0.37}, {"formula": "Zr6Co23", "space_group": "Fm-3m", "share_of_atoms": 0.342, "formation_energy_eV_per_atom": -0.195, "structure_is_from": "the Materials Project"}, {"formula": "ZrCo2Zn20", "space_group": "Fd-3m", "share_of_atoms": 0.287, "formation_energy_eV_per_atom": -0.161, "structure_is_from": "the Materials Project"}], "energy_above_that_mixture_meV_per_atom": 87}, "structure": {"cell": {"a": 4.747, "c": 7.734}, "sites": [["Zr", "1a", 0, 0, 0], ["Co", "1b", "1/3", "2/3", 0.0659], ["Co", "1b", "1/3", "2/3", 0.5702], ["Co", "3d", 0.1642, 0.8358, 0.3198], ["Co", "3d", 0.5046, 0.4954, 0.8104], ["Zn", "1a", 0, 0, 0.6189], ["Zn", "1c", "2/3", "1/3", 0.1417], ["Zn", "1c", "2/3", "1/3", 0.506]], "relaxed_in": "r²SCAN", "before_relaxation": {"source": "a calculated one from the Alexandria database", "space_group": "P3m1", "cell": {"a": 4.757, "c": 7.776}, "sites": [["Zr", "1a", 0, 0, 0], ["Co", "1b", "1/3", "2/3", 0.0717], ["Co", "1b", "1/3", "2/3", 0.5741], ["Co", "3d", 0.1629, 0.8371, 0.3232], ["Co", "3d", 0.505, 0.495, 0.8159], ["Zn", "1a", 0, 0, 0.6238], ["Zn", "1c", "2/3", "1/3", 0.1457], ["Zn", "1c", "2/3", "1/3", 0.5084]]}}, "run_times": {"relaxation_and_ground_state": ["The learned potential PET-OMat, first guess at the structure, which DFT may not use (12 atoms): 8 s on 4 vCPUs (AMD EPYC).", "r²SCAN single point, 3 runs (12 atoms, spin-polarised): from 33 s (75 k-points) to 73 s (375 k-points, light settings) on 4 vCPUs (AMD EPYC), summing to 2.9 min.", "r²SCAN relaxation, 3 runs (spin-polarised): from 32 s (12 atoms, 288 k-points, 5 steps) to 3.0 min (24 atoms, 135 k-points, 8 steps) on 16 vCPUs (Intel Xeon), summing to 4.3 min.", "r²SCAN single point, 8 runs (12 atoms, 375 k-points, light settings): from 12 s to 49 s (spin-polarised) on 4 vCPUs, summing to 4.4 min.", "r²SCAN single point, 17 runs (spin-polarised): from 20 s (12 atoms, 500 k-points, light settings) to 12 min (24 atoms, 250 k-points, light settings) on 16 vCPUs (Intel Xeon), summing to 24 min.", "r²SCAN single point with band energies (12 atoms, 864 k-points, bands at 190 k-points, spin-polarised): 2.0 min on 16 vCPUs (Intel Xeon).", "Together these used 8.7 vCPU-hours."]}}